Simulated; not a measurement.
{"formula": "Ca3Ni2Ge7", "space_group": "Cmmm", "property": "plasma frequency and Fermi velocity", "method": {"name": "r²SCAN", "program": "The DFT code and BoltzTraP2 26.3.1", "known_error": "In our tests on 28 metals, its plasma frequencies missed the measured ones by 13% in the median and were mostly too high, most of all in the magnets Fe and FeSn, at 1.7 and 2.6 times the measured."}, "notes": ["BoltzTraP2 interpolated the bands from 1116 irreducible k-points. The sums over the Fermi surface are at 300 K, without spin–orbit coupling. The plasma frequency is Drude's, unscreened. All electrons are taken to have one mean free path λ, which isn't calculated. Correlations that make electrons heavier are left out."], "values": {"plasma_frequency_eV": 4.59, "rms_fermi_velocity_1e5_m_per_s": 5.84, "resistivity_times_mean_free_path_1e-16_ohm_m2": 14.4, "lowest_plasma_frequency_eV": 3.08, "highest_plasma_frequency_eV": 5.23, "resistivity_times_mean_free_path_along_best_axis_1e-16_ohm_m2": 11.5, "resistivity_times_mean_free_path_along_worst_axis_1e-16_ohm_m2": 28.0}, "structure": {"cell": {"a": 4.143, "b": 25.467, "c": 4.282}, "sites": [["Ca", "2a", 0, 0, 0], ["Ca", "4j", 0, 0.3172, 0.5], ["Ni", "4i", 0, 0.1295, 0], ["Ge", "2c", 0.5, 0, 0.5], ["Ge", "4i", 0, 0.2208, 0], ["Ge", "4i", 0, 0.4133, 0], ["Ge", "4j", 0, 0.0871, 0.5]], "relaxed_in": "r²SCAN", "starting_structure": "a calculated one from the Alexandria database"}, "ground_state": {"method": "r²SCAN", "program": "dft", "energy_above_hull_meV_per_atom": 71, "magnetic_order": "none"}, "notes_on_the_results": {"notes": ["The plasma frequency is 5.23 eV along c, 5.13 along a and 3.08 along b, with a root mean square of 4.59. On their own k-mesh, these sums have 0.44 states per eV and atom at the Fermi level.", "The resistivity times λ is 11.5 × 10⁻¹⁶ Ω m² along c, 11.7 along a and 28.0 along b, with a harmonic mean of 14.4."]}, "run_times": {"this_property": ["r²SCAN single point with band energies, 7 runs (12 atoms, 200 k-points): from 12 s (bands at 85 k-points) to 70 s (bands at 1,116 k-points) on 16 vCPUs, summing to 4.2 min.", "BoltzTraP2, band interpolation and Boltzmann transport, 4 runs (12 atoms, 6 bands): from 6 s (85 irreducible k-points) to 14 s (1,116 irreducible k-points) on 4 vCPUs (AMD EPYC), summing to 33 s.", "Together these used 69 vCPU-minutes."]}}